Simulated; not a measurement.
{"formula": "Rb2HfSe3", "space_group": "Cmcm", "property": "refractive index and optical absorption", "method": {"name": "r²SCAN+rVV10 by independent particles, moved to HSE06's gap, without excitons, local fields, phonons or spin–orbit coupling", "program": "dft", "known_error": "In our tests on 54 crystals with direct gaps over 1.2 eV, it missed the refractive index measured below the gap by 3% on average, while Abbe numbers were about a quarter too high, and absorption near the edge was often only half the measured."}, "notes": ["The onsets share the error of HSE06's gap. In our tests on 150 semiconductors to which it gave 1 to 4 eV, HSE06 missed the measured gap by 0.3 eV on average, and was up to about 1 eV too narrow in ionic ones.", "Coordinates of k are in the reciprocal axes of the conventional cell.", "The remaining notes are on the crystal's structure and ground state.", "The gap in r²SCAN+rVV10 is typically 20 to 30% too narrow, by our tests."], "values": {"refractive_index_at_long_wavelengths": 2.18, "electronic_permittivity": 4.77, "refractive_index_at_589_nm": 2.42, "refractive_index_at_589_nm_by_polarisation": {"along a": 2.22, "along b": 2.26, "along c": 2.73}, "birefringence_at_long_wavelengths": 0.198, "birefringence_at_589_nm": 0.51, "abbe_number": null, "onset_of_direct_absorption_at_1_per_μm_eV": 2.31, "onset_above_band_gap_eV": 0.02, "onset_of_direct_absorption_at_10_per_μm_eV": 2.47, "direct_absorption_at_589_nm_per_μm": 0, "efficiency_of_an_ideal_solar_cell_0.5_μm_thick_by_direct_absorption_percent": 16.1}, "structure": {"cell": {"a": 12.499, "b": 9.117, "c": 7.063}, "sites": [["Rb", "8g", 0.1553, 0.1664, 0.25], ["Hf", "4c", 0, 0.584, 0.25], ["Se", "4c", 0, 0.8533, 0.25], ["Se", "8e", 0.3566, 0, 0]], "relaxed_in": "r²SCAN+rVV10", "starting_structure": "a calculated one, made by putting other elements into a structure from the Materials Project or the Crystallography Open Database and relaxing it with the learned potential PET-OMat"}, "ground_state": {"method": "r²SCAN+rVV10", "program": "dft", "energy_above_hull_meV_per_atom": 0, "magnetic_order": "none"}, "notes_on_the_results": {"notes": ["Every transition is moved up by 0.48 eV, which makes the least direct gap 2.29 eV, as in HSE06. That is also its band gap.", "The transition across r²SCAN+rVV10's least direct gap, at the zone-boundary point k = (1, 0, 0), is allowed: its Kane energy 2|p|²/m is 1.05 eV, as a mean over polarisations (0.00 along a, 0.00 along b and 3.2 along c).", "Some polarisation reaches 1 per μm at 2.29 eV, and at 3.68 eV all of them do, a spread of 1.39 eV. By axis, it is first reached at 2.85 eV along a, 3.68 eV along b and 2.29 eV along c.", "Up to 9 eV, the mean ε₂, smoothed by 0.1 eV, has peaks of 2.1 at 2.5 eV, 7.0 at 4.6 eV and 5.5 at 7.0 eV.", "The mean index rises by 0.0104 from 656 to 486 nm, for an Abbe number of 136.0, which doesn't count, since the crystal absorbs at or near those wavelengths.", "Sunlight (AM1.5G) offers 9.2 mA/cm² above the band gap of 2.29 eV, of which a film 500 nm thick on a mirror, with no reflection at its front, absorbs 8.8. With only the radiative loss of a perfect absorber with that gap, a film's efficiency would be 16.1%."]}, "run_times": {"this_property": ["HSE06 single point with band energies (12 atoms, 36 k-points, bands at 2 k-points): 41 s on 16 vCPUs (AMD EPYC).", "r²SCAN+rVV10 single point with independent-particle optics (12 atoms, 36 k-points, 172 bands, k·p interpolation between the k-points): 2.8 min on 4 vCPUs (Intel Xeon).", "r²SCAN+rVV10 single point with independent-particle optics (12 atoms, 36 k-points, 1 k-point for the optics, 35 empty bands): 77 s on 4 vCPUs (Intel Xeon).", "Together these used 27 vCPU-minutes."]}}